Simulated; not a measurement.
{"formula": "Fr2CeAgCl6", "space_group": "Fm-3m", "property": "magnetic ground state among collinear orders", "method": {"name": "r²SCAN+U (U = 1 eV on Ce)", "program": "dft", "known_error": "On oxides and halides of Ce and uranium we have tested it on only two measured magnets, which are too few to give its error."}, "notes": ["The moments are spins alone, and a site's is that within a sphere whose radius is about 0.4 of its atom's shortest bond.", "The values with spin–orbit coupling rest on a further run, with no atom moved and the spins started along c. All the others leave it out. A small change in Ce's spin doesn't show that the coupling matters little.", "Nearly all the compounds of Fr from which the hull is built are copies of like elements' compounds, so a missing competing phase is likelier than usual.", "The electrons with a U may settle in several states, and this is the lowest that a search found in this cell. The moment on Ce is the spin alone, without the orbital moment, which opposes the spin and is usually larger.", "In our tests on UO₂, CeO₂ and CeF₃, the gap in r²SCAN+U was about 1 to 3 eV too narrow (against the measured gaps in Chen and Kaltsoyannis, J. Phys. Chem. C 126, 11426, 2022; Lukens et al., Chemical Science, 2023; and Itoh et al., Journal of Luminescence, 2009)."], "caution": "Some of these results are doubtful; see the notes after them.", "structure": {"cell": {"a": 10.973}, "sites": [["Fr", "8c", 0.25, 0.25, 0.25], ["Ag", "4a", 0, 0, 0], ["Ce", "4b", 0.5, 0.5, 0.5], ["Cl", "24e", 0.2495, 0, 0]], "relaxed_in": "r²SCAN+U (U = 1 eV on Ce)", "starting_structure": "a guess, made by putting other elements into another crystal's structure, with its cell estimated from like compounds, by learned potentials and a fit to DFT's volumes"}, "values": {"magnetic_order": "ferromagnetic", "kind_of_order_is_decided_in_this_method": false, "net_moment_μB_per_formula_unit": 1.0, "magnetisation_T": 0.035, "site_moments_μB": {"Ce": 0.99}, "with_spin_orbit": {"sizes_of_spin_moments_μB": {"Ce": 0.98}, "net_spin_moment_μB_per_formula_unit": 0.99}, "without_it_on_the_same_k_points": {"sizes_of_spin_moments_μB": {"Ce": 0.99}, "net_spin_moment_μB_per_formula_unit": 1.0}, "list_of_orders": [{"order": "spins opposed in 2/3 of the Ce–Ce pairs at 7.76 Å", "energy_meV_per_magnetic_atom": -0.1}, {"order": "spins opposed in half of the Ce–Ce pairs at 7.76 Å", "energy_meV_per_magnetic_atom": -0.1}, {"order": "parallel spins", "energy_meV_per_magnetic_atom": 0}, {"order": "no moments", "energy_meV_per_magnetic_atom": 979}]}, "ground_state": {"method": "r²SCAN+U", "program": "dft", "energy_above_hull_meV_per_atom": 0}, "notes_on_the_results": {"notes": ["By their coarse meshes of k-points, the list's energies can be several meV off.", "The magnetic order is undecided, since the lowest states are too close to rank with confidence. One of them has opposed spins and no net moment, and the values are for another. The spins lie 7.8 Å or more apart and hardly couple, so they would be paramagnetic at all but the lowest temperatures.", "No state is clearly lower than this one, of those found from four collinear starts. The list's distances and energies, per Ce, are from rougher runs with fewer k-points, on the structure relaxed from parallel spins. With the full k-points, and relaxed only where that promised a gain, the best other state lies 0.1 meV per Ce lower. That is so slight that parallel spins are shown by convention. In the list, the state at +979 is a metal."]}}